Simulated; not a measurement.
{"formula": "C16H20N2", "space_group": "P2_1/c", "property": "electric field gradients and quadrupole couplings", "method": {"name": "r²SCAN+rVV10", "program": "dft", "known_error": "In our tests on 74 crystals, 83 quadrupole couplings of various elements lay typically 10% from the measured ones, and within 25% four times in five, though small ones can be far off."}, "notes": ["The gradients are for atoms at rest. Vzz is the tensor's principal value of largest size. A coupling is the size of eQVzz/h, for the isotope's tabulated quadrupole moment Q (Stone, IAEA, INDC(NDS)-0833, 2021). A site's number counts its element's sites in the structure's order.", "Our tests had no ²H, and no ¹⁴N in a molecule. Where water or a CH₃, NH₃ or NH₄ group turns, a measured coupling is an average, and can be far smaller.", "The remaining notes are on the crystal's structure and ground state.", "In a crystal of molecules, the gap in r²SCAN+rVV10 was typically 35 to 45% narrower than by G₀W₀ in our tests."], "structure": {"cell": {"a": 6.262, "b": 9.928, "c": 10.252, "beta": 91.95}, "sites": [["C", "4e", 0.0376, 0.1864, 0.2878], ["C", "4e", 0.0444, 0.1947, 0.1524], ["C", "4e", 0.1073, 0.6236, 0.422], ["C", "4e", 0.1146, 0.6087, 0.152], ["C", "4e", 0.2614, 0.5458, 0.3639], ["C", "4e", 0.2686, 0.5356, 0.2268], ["C", "4e", 0.4109, 0.6036, 0.7489], ["C", "4e", 0.4331, 0.0559, 0.5305], ["H", "4e", 0.1053, 0.6274, 0.5275], ["H", "4e", 0.1518, 0.2432, 0.3479], ["H", "4e", 0.1162, 0.6076, 0.0464], ["H", "4e", 0.1645, 0.2557, 0.1071], ["H", "4e", 0.2732, 0.0557, 0.4847], ["H", "4e", 0.3207, 0.5276, 0.6924], ["H", "4e", 0.3005, 0.6556, 0.8112], ["H", "4e", 0.3744, 0.0096, 0.9253], ["H", "4e", 0.4738, 0.678, 0.681], ["H", "4e", 0.5044, 0.1538, 0.509], ["N", "4e", 0.4204, 0.0432, 0.6705]], "relaxed_in": "r²SCAN+rVV10", "starting_structure": "a measured one from the Crystallography Open Database"}, "values": {"sites": {"C1": {"Vzz_1e21_V_per_m2": 3.0, "asymmetry": 0.21}, "C2": {"Vzz_1e21_V_per_m2": 1.97, "asymmetry": 0.24}, "C3": {"Vzz_1e21_V_per_m2": 3.23, "asymmetry": 0.11}, "C4": {"Vzz_1e21_V_per_m2": 1.57, "asymmetry": 0.47}, "C5": {"Vzz_1e21_V_per_m2": 1.64, "asymmetry": 0.5}, "C6": {"Vzz_1e21_V_per_m2": -2.72, "asymmetry": 0.66}, "C7": {"Vzz_1e21_V_per_m2": 2.91, "asymmetry": 0.23}, "C8": {"Vzz_1e21_V_per_m2": 2.58, "asymmetry": 0.39}, "H1": {"Vzz_1e21_V_per_m2": 2.88, "asymmetry": 0.06, "isotope": "2H", "quadrupole_coupling_size_MHz": 0.199, "highest_NQR_line_MHz": 0.153}, "H2": {"Vzz_1e21_V_per_m2": 2.88, "asymmetry": 0.06, "isotope": "2H", "quadrupole_coupling_size_MHz": 0.199, "highest_NQR_line_MHz": 0.152}, "H3": {"Vzz_1e21_V_per_m2": 2.9, "asymmetry": 0.1, "isotope": "2H", "quadrupole_coupling_size_MHz": 0.201, "highest_NQR_line_MHz": 0.155}, "H4": {"Vzz_1e21_V_per_m2": 2.96, "asymmetry": 0.08, "isotope": "2H", "quadrupole_coupling_size_MHz": 0.205, "highest_NQR_line_MHz": 0.157}, "H5": {"Vzz_1e21_V_per_m2": 2.68, "asymmetry": 0.04, "isotope": "2H", "quadrupole_coupling_size_MHz": 0.185, "highest_NQR_line_MHz": 0.141}, "H6": {"Vzz_1e21_V_per_m2": 2.65, "asymmetry": 0.07, "isotope": "2H", "quadrupole_coupling_size_MHz": 0.183, "highest_NQR_line_MHz": 0.141}, "H7": {"Vzz_1e21_V_per_m2": 2.75, "asymmetry": 0.09, "isotope": "2H", "quadrupole_coupling_size_MHz": 0.19, "highest_NQR_line_MHz": 0.147}, "H8": {"Vzz_1e21_V_per_m2": 2.96, "asymmetry": 0.09, "isotope": "2H", "quadrupole_coupling_size_MHz": 0.204, "highest_NQR_line_MHz": 0.158}, "H9": {"Vzz_1e21_V_per_m2": 2.71, "asymmetry": 0.06, "isotope": "2H", "quadrupole_coupling_size_MHz": 0.187, "highest_NQR_line_MHz": 0.144}, "H10": {"Vzz_1e21_V_per_m2": 2.66, "asymmetry": 0.06, "isotope": "2H", "quadrupole_coupling_size_MHz": 0.184, "highest_NQR_line_MHz": 0.141}, "N": {"Vzz_1e21_V_per_m2": -11.3, "asymmetry": 0.03, "Vzz_axis": "at 88° to its shortest bond (to C)", "isotope": "14N", "quadrupole_coupling_size_MHz": 5.57, "highest_NQR_line_MHz": 4.21}}}, "ground_state": {"method": "r²SCAN+rVV10", "program": "dft", "energy_above_hull_meV_per_atom": 145, "magnetic_order": "none"}, "notes_on_the_results": {"notes": ["Among the atoms of N, Vzz lies along 2 different directions.", "By Löwdin's projections, N's p orbital along the axis of Vzz holds 1.65 electrons, and the two across it 1.16 each on average. These counts move charge from anions to cations, so they compare only between sites with like neighbours, and to about 0.03 electron. In our tests such counts followed large changes of a gradient, but not always those of about 10%.", "The remaining notes are on the crystal's structure and ground state.", "Its volume ends 7% smaller than in the measured structure from which it began. The calculation leaves out thermal and zero-point expansion."]}, "run_times": {"this_property": ["r²SCAN+rVV10 single point with electric field gradients (76 atoms, 60 k-points): 16 s on 16 vCPUs (AMD EPYC).", "r²SCAN+rVV10 single point (76 atoms, 60 k-points): 33 s on 16 vCPUs (AMD EPYC).", "Together these used 13 vCPU-minutes."]}}